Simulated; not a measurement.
{"formula": "Hf6Pd7Al16", "space_group": "Fm-3m", "property": "electric field gradients and quadrupole couplings", "method": {"name": "r²SCAN", "program": "our DFT code", "known_error": "In our tests on 74 crystals, 83 quadrupole couplings of various elements lay typically 10% from the measured ones, and within 25% four times in five, though small ones can be far off."}, "notes": ["The gradients are for atoms at rest. Vzz is the tensor's principal value of largest size. A coupling is the size of eQVzz/h, for the isotope's tabulated quadrupole moment Q (Stone, IAEA, INDC(NDS)-0833, 2021). A site's number counts its element's sites in the structure's order.", "Spin–orbit coupling is left out, which can move the gradients at and beside Hf. In our tests it moved some heavy elements' by next to nothing, and Bi's in Bi₂Se₃ by over half."], "caution": "Some of these results are doubtful; see the notes after them.", "values": {"sites": {"Hf": {"Vzz_1e21_V_per_m2": 9.37, "asymmetry": 0.0, "isotope": "177Hf", "quadrupole_coupling_size_MHz": 764, "highest_NQR_line_MHz": 164}, "Pd1": {"Vzz_1e21_V_per_m2": 0.0}, "Pd2": {"Vzz_1e21_V_per_m2": -6.08, "asymmetry": 0.68, "isotope": "105Pd", "quadrupole_coupling_size_MHz": 97.1, "highest_NQR_line_MHz": 27.1}, "Al1": {"Vzz_1e21_V_per_m2": -0.19, "asymmetry": 0.0, "Vzz_axis": "along ⟨111⟩ (towards a neighbouring Pd)", "isotope": "27Al", "quadrupole_coupling_size_MHz": 0.668, "highest_NQR_line_MHz": 0.2}, "Al2": {"Vzz_1e21_V_per_m2": 0.65, "asymmetry": 0.0, "Vzz_axis": "along ⟨111⟩", "isotope": "27Al", "quadrupole_coupling_size_MHz": 2.31, "highest_NQR_line_MHz": 0.693}}}, "structure": {"cell": {"a": 12.313}, "sites": [["Hf", "24e", 0.3171, 0, 0], ["Pd", "4a", 0, 0, 0], ["Pd", "24d", 0, 0.25, 0.25], ["Al", "32f", 0.1202, 0.1202, 0.1202], ["Al", "32f", 0.3341, 0.3341, 0.3341]], "relaxed_in": "r²SCAN", "starting_structure": "a calculated one from the Materials Project"}, "ground_state": {"method": "r²SCAN", "program": "our DFT code", "energy_above_hull_meV_per_atom": 0, "magnetic_order": "none"}, "notes_on_the_results": {"notes": ["By Löwdin's projections, Al1's p orbital along the axis of Vzz holds 0.73 electrons, and the two across it 0.78 each on average; Al2's p orbital along the axis of Vzz holds 0.80 electrons, and the two across it 0.81 each on average. These counts move charge from anions to cations, so they compare only between sites with like neighbours, and to about 0.03 electron. In our tests an imbalance of under 0.2 electron followed the gradient poorly.", "The gradient at Pd2 is what is left of large parts that cancel. In our repeats of gradients over 0.3 × 10²¹ V/m² that passed our other checks, our DFT code's and VASP's sizes differed by over a quarter at 3 of 36 sites of Pd and 12 of 55 of Pt.", "At Hf and Pd2, a coarser mesh of k-points may change the gradient by up to a quarter, or by 0.04 × 10²¹ V/m² where it is small."]}, "run_times": {"this_property": ["Our DFT code, r²SCAN single point with electric field gradients (29 atoms, 6×6×6 k-mesh): 12 s on 16 vCPUs (AMD EPYC).", "Our DFT code, r²SCAN single point with electric field gradients (29 atoms, 5×5×5 k-mesh): 27 s on 4 vCPUs (AMD EPYC).", "Our DFT code, r²SCAN single point (29 atoms, 6×6×6 k-mesh): 22 s on 16 vCPUs (AMD EPYC).", "Together these used 11 vCPU-minutes."]}}